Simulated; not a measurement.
{"formula": "Cu2ZnSi0.083Ge0.917Te4", "space_group": "I-42m", "property": "random alloy", "of": {"alloy": "Cu2ZnSi1-xGexTe4", "x": 0.917}, "method": {"name": "r²SCAN+rVV10 on a special quasirandom cell of 96 atoms, at 0 K and without the entropy of mixing; the gap is HSE06's without spin–orbit coupling, self-consistent on one k-point, plus what a dense mesh adds in the end members, and with degenerate band edges averaged", "program": "The DFT code, and icet 4.0 for the arrangement", "known_error": "In our tests on 80 compounds of Cu or Ag, HSE06 missed the measured gap by 0.35 eV on average, and was usually too narrow."}, "notes": ["The gap with spin–orbit coupling is HSE06's, less the 0.14 eV that the coupling takes from the end members' gaps in r²SCAN+rVV10, in proportion.", "In our tests two codes' mixing energies differed by up to 1.3 meV per atom, which here would be 0.14 eV in the interaction parameter.", "The cell holds a single Si atom, so it shows an isolated impurity and no clusters.", "The distances are means over each shared site's 4 nearest atoms.", "Coordinates of k are in the reciprocal axes of the conventional cell."], "values": {"band_gap_eV": 0.39, "band_gap_with_spin_orbit_eV": 0.25, "gap_type": "indirect", "valence_top_at": "Γ", "conduction_bottom_at": "zone-boundary point k = (0.5, 0.5, 0)", "least_direct_gap_eV": 0.57, "bowing_at_this_x_eV": 0.74, "end_members_gaps_in_this_structure_eV": {"Cu2ZnSiTe4": 1.04, "Cu2ZnGeTe4": 0.39}, "mixing_energy_meV_per_atom": 0.1, "interaction_parameter_eV_per_shared_site": 0.01, "formation_energy_eV_per_atom": -0.204, "density_g_per_cm3": 6.0, "volume_Å3_per_atom": 26.72, "volume_above_vegards_law_percent": 0.0, "mean_nearest_neighbour_distances_Å": {"Si–Te": 2.56, "Ge–Te": 2.63}}, "structure": {"cell": {"a": 5.99, "c": 11.912}, "sites": [["Cu", "4d", 0, 0.5, 0.25], ["Zn", "2a", 0, 0, 0], [{"Si": 0.083, "Ge": 0.917}, "2b", 0, 0, 0.5], ["Te", "8i", 0.2481, 0.2481, 0.3677]], "relaxed_in": "r²SCAN+rVV10", "starting_structure": "one between the relaxed Cu2ZnSiTe4 and Cu2ZnGeTe4, both begun in the structure of Cu2ZnSiTe4, which is a calculated one from the Materials Project"}, "ground_state": {"method": "r²SCAN+rVV10", "program": "dft", "energy_above_hull_meV_per_atom": 14}, "notes_on_the_results": {"notes": ["Among measured and predicted phases the hull is of Cu3GeTe4 (I-42m), ZnTe (F-43m), GeTe (R-3m), Si2Te3 (P1) and Ge, and lies 14 meV per atom below the end members in this structure, from which the mixing energy is taken.", "The structure is the supercell's average, in Cu2ZnSiTe4's symmetry, and the atoms lie up to 0.07 Å from its sites. A learned potential took the relaxation's first steps, and DFT finished it.", "The formation energy is relative to fcc Cu, hcp Zn, diamond Ge, diamond Si and trigonal Te."]}, "run_times": {"this_property": ["r²SCAN+rVV10 single point, 4 runs (8 atoms): from 8 s (75 k-points, spin-polarised) to 12 s (256 k-points) on 4 vCPUs (AMD EPYC), summing to 40 s.", "r²SCAN+rVV10 relaxation (8 atoms, 5×5×5 k-mesh, 5 steps): 19 s on 4 vCPUs (Intel Xeon Platinum 8375C).", "r²SCAN+rVV10 single point with band energies, 2 runs (8 atoms, 147 k-points): 13 s (bands at 7 k-points) and 21 s (bands at 70 k-points) on 4 vCPUs.", "r²SCAN+rVV10+SOC single point with band energies (8 atoms, 75 k-points, bands at 8 k-points): 35 s on 4 vCPUs (AMD EPYC).", "r²SCAN+rVV10+SOC single point with band energies (8 atoms, 75 k-points, with a search for the band edges over many further k-points): 22 s on 16 vCPUs (Intel Xeon).", "The learned potential PET-MAD, first guess at the structure, which DFT may not use (8 atoms): 11 s on 4 vCPUs (AMD EPYC).", "r²SCAN+rVV10 single point, 7 runs (8 atoms): from 10 s (147 k-points, light settings) to 21 s (432 k-points) on 4 vCPUs (AMD EPYC), summing to 1.7 min.", "r²SCAN+rVV10 relaxation, 2 runs: 10 s (8 atoms, 200 k-points, 5 steps) and 2.6 min (96 atoms, 2×2×2 k-mesh, 4 steps) on 16 vCPUs (AMD EPYC).", "r²SCAN+rVV10 single point with band energies, 3 runs: from 12 s (8 atoms, 200 k-points, bands at 112 k-points) to 56 s (96 atoms, 1 k-point, bands at 3 k-points) on 16 vCPUs (AMD EPYC), summing to 90 s.", "r²SCAN+rVV10 single point with band energies, 3 runs (8 atoms): from 8 s (12 k-points, bands at 3 k-points) to 16 s (200 k-points, bands at 14 k-points) on 4 vCPUs (AMD EPYC), summing to 34 s.", "The learned potential PET-MAD, relaxations of the shaken end members, with the choice of their supercell (96 atoms): 45 s on 4 vCPUs (AMD EPYC).", "HSE06 single point with band energies, 4 runs (8 atoms, bands at 3 k-points): from 20 s (12 k-points) to 24 s (75 k-points) on 16 vCPUs (AMD EPYC), summing to 88 s.", "icet and the learned potential PET-MAD, search for a special quasirandom structure, and its relaxation to start DFT from (96 atoms): 31 s on 4 vCPUs (AMD EPYC).", "r²SCAN+rVV10+SOC single point with band energies, 2 runs (8 atoms, 12 k-points, bands at 3 k-points): 22 s each on 4 vCPUs (AMD EPYC).", "HSE06 single point with unfolded bands (96 atoms, 1 k-point, bands at 2 k-points): 45 min on 32 vCPUs (AMD EPYC).", "Together these used 26 vCPU-hours.", "Of these, the runs added for a random alloy's supercell (methods run: r²SCAN+rVV10, a learned potential, HSE06, r²SCAN+rVV10+SOC) used 26 vCPU-hours.", "A calculation may also rest on runs that weren't added for it.", "Its runs, timed or not, include those on its pure end members."]}}